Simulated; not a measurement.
{"formula": "SiO2", "space_group": "Ima2", "property": "relaxed structure and formation energy", "method": {"name": "r²SCAN", "program": "dft", "known_error": "On oxides and halides in our tests, it missed measured formation enthalpies by 0.07 eV per atom and volumes by 1% on average. Its competing phases and elements may have used any of our builds. Put on one zero, their energies agreed within 0.13 meV per atom in nine of ten, but about one magnetic run in fifty ended in another state."}, "notes": ["A learned potential took the relaxation's first steps, and DFT finished it. No distortion of lower symmetry was looked for, except any that an order of spins or orbitals brings, so the crystal may be unstable against one.", "The hull is built from a list of measured and predicted phases of these elements, in the same method. Most of those were relaxed by a learned potential and then loosely by DFT, which in a few left the potential's cell as it was.", "A label such as O1 counts that element's sites, in the structure's order.", "The formation energy is relative to diamond Si and O₂ molecules.", "The gap in r²SCAN is typically 20 to 30% too narrow, by our tests."], "values": {"formation_energy_eV_per_atom": -3.004, "energy_above_hull_meV_per_atom": 17, "cohesive_energy_eV_per_atom": 6.45, "band_gap_eV": 6.45, "gap_is_direct": false, "least_direct_gap_eV": 6.7, "density_g_per_cm3": 1.86, "volume_Å3_per_atom": 17.86, "magnetic_order": "none", "dimensions_of_bonding": 3, "is_polar": true, "nearest_neighbours_Å": {"Si–O": 1.6}, "neighbours": {"Si": "4 O (1 at 1.60, 1 at 1.61 and 2 at 1.62 Å) [SiO₄ tetrahedron]", "O1": "2 Si at 1.60 Å (157° apart)", "O2": "2 Si at 1.62 Å (149° apart)", "O3": "2 Si at 1.61 and 1.62 Å (144° apart)"}, "shortest_distances_of_other_pairs_Å": {"Si–Si": 3.07}, "lowest_mixture_of_other_formulas": [{"formula": "Si6O13", "space_group": "C2/m", "share_of_atoms": 0.745, "formation_energy_eV_per_atom": -2.693, "structure_is_from": "the Materials Project"}, {"formula": "Si5O8", "space_group": "P1", "share_of_atoms": 0.255, "formation_energy_eV_per_atom": -2.453, "structure_is_from": "the Materials Project"}], "energy_above_that_mixture_meV_per_atom": -373}, "measured": ["Measured on SiO2 (amorphous, fused silica): band gap 9.0 eV (298 K).", "Measured on SiO2 (phase not stated): band gap 9.0 eV (300 K).", "Measured on SiO2 (α-tridymite): cohesive energy 6.3675 eV per atom (0 K).", "Measured on SiO2 (phase not stated): cohesive energy 6.4305 eV per atom (atomization enthalpy from thermochemical formation enthalpies).", "Measured on SiO2 (phase not stated): cohesive energy 433 kcal/mol.", "Measured on SiO2 (phase not stated): density 2.65 g/cm³ (crystalline).", "Measured on SiO2 (amorphous, quartz glass): density 2210 kg/m³ (293 K).", "Measured on SiO2 (amorphous, fused quartz fiber): density 2.2 g/cm³.", "Measured on SiO2 (alpha quartz, P3121): formation enthalpy -910.7 kJ/mol (single crystal, 298.15 K).", "Measured on SiO2 (low quartz (α), P3121): formation enthalpy -910.7 kJ/mol (298 K).", "Measured on SiO2 (α quartz, P3121): formation enthalpy -911 kJ/mol (298.15 K).", "Measured on SiO2 (P42/mnm): optical gap 8.75 eV (single crystal, 290 K, optical absorption threshold).", "Measured on SiO2 (P3221): volume 12.55 Å³/atom (diffraction).", "Measured on SiO2 (P3221): volume 12.56 Å³/atom (diffraction)."], "structure": {"cell": {"a": 9.828, "b": 8.548, "c": 5.101}, "sites": [["Si", "8c", 0.0918, 0.1503, 0], ["O", "4a", 0, 0, 0.0624], ["O", "4b", 0.25, 0.1011, 0.0232], ["O", "8c", 0.0583, 0.213, 0.7089]], "relaxed_in": "r²SCAN", "before_relaxation": {"source": "a calculated one from the Alexandria database", "space_group": "Ima2", "cell": {"a": 9.871, "b": 8.668, "c": 5.172}, "sites": [["Si", "8c", 0.0909, 0.151, 0], ["O", "4a", 0, 0, 0.0571], ["O", "4b", 0.25, 0.1026, 0.0202], ["O", "8c", 0.0559, 0.2163, 0.7129]]}}, "notes_on_the_results": {"notes": ["Through its 4 O, Si shares corners with 4 Si (Si–O–Si 144 to 157°).", "The crystal lies 17 meV per atom above another structure of this formula, a measured one (COD 9005017) in space group P3_221. That structure has a formation energy of −3.021 eV per atom and 12.6 Å³ per atom, and is listed with 9 atoms in its primitive cell. On its own mesh of k-points, that structure's gap is 6.6 eV in r²SCAN.", "No moments survive from a start with parallel spins.", "The band gap is indirect, from the zone-boundary point k = (0, 0.5, 0.5) to Γ. The least direct gap lies at Γ. Here k is in the reciprocal axes of the conventional cell."]}, "run_times": {"relaxation_and_ground_state": ["The learned potential PET-MAD, first guess at the structure, which DFT may not use (12 atoms): 9 s on 4 vCPUs (Intel Xeon).", "r²SCAN single point, 2 runs (12 atoms): 23 s (45 k-points, spin-polarised) and 25 s (180 k-points) on 4 vCPUs (Intel Xeon).", "r²SCAN relaxation (12 atoms, 45 k-points, 5 steps): 20 s on 4 vCPUs (Intel Xeon).", "r²SCAN single point with band energies, 2 runs (12 atoms, 45 k-points): 17 s (bands at 19 k-points) and 32 s (bands at 72 k-points) on 4 vCPUs (Intel Xeon).", "Together these used 8.4 vCPU-minutes."]}}